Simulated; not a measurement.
{"formula": "Tl5PS4Br2", "space_group": "Amm2", "property": "effective masses", "method": {"name": "r²SCAN+rVV10 without spin–orbit coupling or phonons, as the bare bands' conductivity masses, averaged over each edge's carriers at 300 K", "program": "The DFT code and BoltzTraP2 26.3.1", "known_error": "In our tests against HSE06 with spin–orbit coupling, r²SCAN's mean masses were 8% off for the electrons of 12 semiconductors and 13% off for the holes of nine, which were mostly too light."}, "notes": ["A carrier's mass is the harmonic mean over directions.", "The distance to the next band is the least at one k-point, among the states within 0.1 eV of the edge.", "Spin–orbit coupling on its heavy atoms can change the masses markedly.", "Coordinates of k are in the reciprocal axes of the conventional cell.", "The remaining notes are on the crystal's structure and ground state.", "Without spin–orbit coupling, the gap in r²SCAN+rVV10 of a halide of Tl or Pb is typically about 10% too narrow.", "With spin–orbit coupling a gap in r²SCAN+rVV10 is usually too narrow, so it needn't be nearer the real one than the gap without."], "caution": "The crystal's structure or ground state is in some doubt; see the notes after the results.", "structure": {"cell": {"a": 9.427, "b": 9.593, "c": 7.972}, "sites": [["Tl", "2a", 0, 0, 0], ["Tl", "8f", 0.268, 0.1849, 0.4226], ["P", "2b", 0.5, 0, -0.015], ["S", "4c", 0.3206, 0, 0.8393], ["S", "4e", 0.5, 0.1762, 0.1321], ["Br", "4d", 0, 0.2048, 0.6895]], "relaxed_in": "r²SCAN+rVV10", "starting_structure": "a calculated one from the Alexandria database"}, "values": {"electron_mass_mₑ": 0.45, "electron_masses_by_direction_mₑ": {"along b": 0.3, "along a": 0.47, "along c": 0.84}, "electron_density_of_states_mass_mₑ": 0.47, "effective_density_of_conduction_states_at_300_K_per_cm3": 8.1e+18, "conduction_bottom_at": "zone-boundary point k = (0.5, 1, 0)", "distance_to_the_next_conduction_band_eV": 0.81, "hole_mass_mₑ": 0.63, "hole_masses_by_direction_mₑ": {"along a": 0.45, "along c": 0.59, "along b": 1.2}, "hole_density_of_states_mass_mₑ": 0.67, "effective_density_of_valence_states_at_300_K_per_cm3": 1.4e+19, "valence_top_at": "zone-boundary point k = (0, 1, 0)", "distance_to_the_next_valence_band_eV": 0.3}, "ground_state": {"method": "r²SCAN+rVV10", "program": "dft", "energy_above_hull_meV_per_atom": 50, "magnetic_order": "none"}, "notes_on_the_results": {"notes": ["The remaining notes are on the crystal's structure and ground state.", "The crystal's relaxation moved far from the starting structure."]}, "run_times": {"this_property": ["r²SCAN+rVV10 single point with band energies, 6 runs (12 atoms, 32 k-points): from 8 s (bands at 184 k-points) to 53 s (bands at 320 k-points) on 16 vCPUs, summing to 2.6 min.", "BoltzTraP2, band interpolation and Boltzmann transport (12 atoms, 3 bands, 613 irreducible k-points): 13 s on 4 vCPUs (Intel Xeon).", "Together these used 42 vCPU-minutes."]}}